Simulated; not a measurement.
{"fragment": "H2O", "formula": "H2O", "covered_by": "cod*, 2 in the cell, or 1.3 a nm²", "abbreviations": {"cod": "1,5-cyclooctadiene, C8H12"}, "face": "Ru(0001)", "about": "Part of a network of reactions for the thermal atomic layer deposition of Ru on itself. The slab was cut from the crystal at rev-vdW-DF2's lattice (a = 2.711, c = 4.276 Å), and is 6.4 Å thick, with its lowest 50% of atoms held. In rev-vdW-DF2's tests of this slab with Cl, CO and an adatom, a finer k-mesh than the energies' moved an energy of adsorption by up to 0.01 eV (0.5%), a wider cell (where the site was the same) by 0.01 eV (0.6%), and more held layers by 0.07 eV (3.3%), where the percentages are of those energies' mean size.", "method": "Plane-wave PAW DFT in our DFT code. rev-vdW-DF2 made the structures and vibrations, from starts that learned potentials proposed, and r²SCAN+rVV10, optB88-vdW and RPBE are single points on those structures. optB88-vdW is close kin to rev-vdW-DF2, so their agreement shows little. RPBE has no dispersion, so it binds large fragments too weakly, to the slab and to each other. A star marks what is adsorbed. Energies are electronic, with no zero-point energy unless they say so. PET-MAD ran with D3 dispersion. The slab is Ru100, with its lowest 50 atoms held, in a cell of 1.59 nm² by 25 Å, with a dipole correction. Its k-mesh is 2×2 shifted for structures and 3×3 shifted for energies, which are extrapolated from a Gaussian smearing of 0.2 eV. Each energy had a search for lower electronic states. rev-vdW-DF2's also tested for a magnet, and the other methods have spin only where it found one. In a bond or a structure the slab's atoms are marked (s) and the layer's (l), and z is from the slab's highest atom under the layer alone. Atoms count as bonded within 1.22 times the sum of their covalent radii plus 0.1 Å, and hollows of different stacking aren't told apart. Wavenumbers are with the slab held still, so by the reduced mass the stretch of a bond to one of its atoms is too low, by up to about half where that atom is much the lighter. The layer is held still too, so the stretch of a heavy atom's bond to one of its light atoms can be several times too low. The layer's copies are spectators, and whatever the equation names is added to them. Every structure has that same count, which stay whole on the slab but are arranged anew, and its energy is taken against the layer alone, as its own search arranged it, which needn't be the lowest way. What is added can squeeze the spectators into the rest of a small cell, which can cost more than on a wide face at this coverage. Only a metal atom that is added, bare or in a complex, may bond to spectators, and not if one of its ligands is their like. Any other bond to one counts as another species, and so as another step. Whether such a layer would form, or last at a process's temperature, isn't tested here.", "the_layer_alone_in_rev-vdW-DF2": {"copies_by_their_bonds": {"C to 2 Ru (×4); H to 1 Ru (×4)": 1, "C to 1 Ru (×4); H to 1 Ru (×2)": 1}}, "known_errors": ["Against 9 binding energies of H, O and small molecules on Ru, Rh and Ir, derived from measurements, the mean absolute error was 0.33 eV (29% of the mean size) in rev-vdW-DF2, 0.49 (43%) in r²SCAN+rVV10, 0.33 (29%) in optB88-vdW and 0.29 (25%) in RPBE. In rev-vdW-DF2, all of them were too strong. RPBE's error is mostly that of NH₃ and two alkanes, which it binds too weakly or not at all. In rev-vdW-DF2, 7 differences between them of over 0.2 eV (0.61 on average) were 25% off, and 100% had the right sign. So rev-vdW-DF2 missed our pass mark (0.2 eV and 25%, with differences under 50% off and 85% right in sign). Trends between faces are barely tested. No measured case had a halogen, a precursor or a large ligand, or was on Mo or a compound.", "That check is of clean faces. Among spectators only two values were checked, water's binding among O on Ru and CO's barrier to burning among O on Rh (with 0.44 of a layer, against the measured 0.5), and the mean absolute error was 0.18 eV (20% of the mean size) in rev-vdW-DF2, 0.33 (37%) in r²SCAN+rVV10, 0.18 (21%) in optB88-vdW and 0.27 (30%) in RPBE. These are too few for a pass.", "A lower arrangement may exist. A fragment that is no step's reactant has seldom had such a start.", "Of 161 random states and tops on covered faces, a search twice as long from another seed found one lower by over 0.1 eV for 29 (18%), by 1.12 eV at most, and only a higher one for 25. It found one for 1 of the 2 that had none.", "In 14 random cases with no spin in the narrower cells, VASP's r²SCAN+rVV10 gave the saddles' heights over their two ends within 0.008 eV of this program's on average (1.0% of their mean size), and 0.04 eV at worst."], "search": "The learned potential PET-MAD relaxed 69 starts, and then 32 changes to the lowest. Another learned potential relaxed the lowest again. DFT relaxed 4 of the proposed structures.", "reaction": "H2O(g) → H2O*", "its_energy_eV": {"covered": {"rev-vdW-DF2": -0.51, "r²SCAN+rVV10": -0.63, "optB88-vdW": -0.51, "RPBE": -0.07, "range": "0.56 eV, 130% of their mean size (0.12 eV without RPBE)", "signs": "agree"}, "clean": {"rev-vdW-DF2": -0.61, "r²SCAN+rVV10": -0.74, "optB88-vdW": -0.61, "RPBE": -0.17}}, "rise_from_the_clean_face_eV": {"rev-vdW-DF2": 0.1, "r²SCAN+rVV10": 0.12, "optB88-vdW": 0.09, "RPBE": 0.1, "range": "0.03 eV, 29% of their mean size (0.03 eV without RPBE)", "signs": "agree"}, "in_rev-vdW-DF2": {"bonded": "O to 1 Ru", "bonded_on_the_clean_face": "O to 1 Ru", "bonds_to_the_slab_Å": {"O1–Ru(s)": [2.34]}, "own_bonds_Å": {"O1–H2": 0.98, "O1–H3": 0.98}, "bader_charge_e": -0.02, "bader_charges_e": {"O1": -1.11, "H2": 0.55, "H3": 0.55}, "work_function_eV": {"the_layer_alone": 3.68, "with_it": 3.57}, "wavenumbers_cm-1": "88 99 159 213 520 541 1526 3439 3526", "to_the_nearest_spectators_Å": ["O1–H(l) 3.25", "H3–H(l) 4.12"], "structure_Å": "O1 0.00 0.00 1.88; H2 0.30 0.93 1.96; H3 0.83 -0.53 1.92; Ru(s) -0.11 -0.02 -0.46; H(l) -3.18 -0.63 1.64; H(l) 0.05 -4.55 1.37"}, "notes": ["Some of the clean face's values are from a cell of another width."], "run_times": ["a search for a fragment's layers with the learned potential PET-MAD (260 atoms): 7,534 s on 16 vCPUs (AMD EPYC).", "anneals by molecular dynamics, and relaxations with a learned potential, and not DFT (140 atoms): 61 s on one shared H100.", "relaxations with a learned potential, and not DFT, 2 runs (140 to 143 atoms): 1 s each on one shared H100.", "rev-vdW-DF2 relaxation of a slab in our DFT code, 9 runs (140 to 143 atoms): 224 to 854 s each on 16 vCPUs (AMD EPYC, Intel Xeon).", "rev-vdW-DF2 single point on a slab in our DFT code, with a search for lower electronic states, 3 runs (140 to 143 atoms): 154 to 1,228 s each on 16 vCPUs (AMD EPYC, Intel Xeon).", "a search for a fragment's poses with the learned potential PET-MAD (103 atoms): 114 s on 16 vCPUs (AMD EPYC).", "a search for a fragment's poses among spectators with the learned potential PET-MAD (143 atoms): 599 s on 16 vCPUs (Intel Xeon).", "r²SCAN+rVV10 single point on a slab in our DFT code, with a search for lower electronic states, 2 runs (140 to 143 atoms): 619 to 805 s each on 16 vCPUs (AMD EPYC, Intel Xeon).", "optB88-vdW single point on a slab in our DFT code, with a search for lower electronic states, 2 runs (140 to 143 atoms): 164 to 165 s each on 16 vCPUs (AMD EPYC).", "RPBE single point on a slab in our DFT code, with a search for lower electronic states, 2 runs (140 to 143 atoms): 84 to 106 s each on 16 vCPUs (AMD EPYC).", "rev-vdW-DF2 force constants of an adsorbate by finite differences in our DFT code (143 atoms): 547 s on 16 vCPUs (AMD EPYC)."]}